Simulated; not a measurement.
{"formula": "Na4BaO3", "space_group": "Cc", "property": "spin–orbit splittings at the band edges", "method": {"name": "r²SCAN with spin–orbit coupling", "program": "dft", "known_error": "In our tests on 11 semiconductors with no atom heavier than tellurium, r²SCAN's split-off energies were typically 5% under the measured ones (in Carrier and Wei, arXiv:cond-mat/0403409), while its gaps are usually too narrow, and its spin splittings have had only one test against measurement (Sakano et al., arXiv:1205.3005)."}, "notes": ["The bands, and so the gap, were made self-consistent with spin–orbit coupling, with no atom moved.", "Coordinates of k are in the reciprocal axes of the conventional cell.", "The remaining notes are on the crystal's structure and ground state.", "The gap in r²SCAN is typically 20 to 30% too narrow, by our tests."], "caution": "The crystal's structure or ground state is in some doubt; see the notes after the results.", "structure": {"cell": {"a": 12.945, "b": 5.664, "c": 8.182, "beta": 108.74}, "sites": [["Na", "4a", 0, 0.1824, 0], ["Na", "4a", 0.034, 0.2864, 0.643], ["Na", "4a", 0.1574, 0.1976, 0.3828], ["Na", "4a", 0.2036, 0.321, 0.0277], ["Ba", "4a", 0.3519, 0.223, 0.7628], ["O", "4a", 0.0363, 0.4874, 0.3801], ["O", "4a", 0.1665, 0.0108, 0.6474], ["O", "4a", 0.3609, 0.4771, 0.0278]], "relaxed_in": "r²SCAN", "starting_structure": "a calculated one from the Materials Project"}, "values": {"r²SCAN_gap_without_the_coupling_eV": 2.13, "r²SCAN_gap_with_the_coupling_eV": 2.12, "valence_top_at": "near k = (1, 0.28, 0)", "conduction_bottom_at": "Γ", "valence_spin_splitting_meV": 6, "conduction_spin_splitting_meV": 0, "conduction_spin_splitting_coefficient_α_eV_Å": "under 0.05"}, "ground_state": {"method": "r²SCAN", "program": "dft", "energy_above_hull_meV_per_atom": 79, "magnetic_order": "none"}, "notes_on_the_results": {"notes": ["Without the coupling, neither edge is a threefold level that lies clear of the other bands, so no split-off energy is given.", "Spins at the valence edge: the band's two branches lie 5.8 meV apart. The edge is a valley away from the k-points at which time reversal makes them meet, so it has no linear coefficient.", "Spins at the conduction edge: the band's two branches lie within 1 meV of each other. Near Γ they have no splitting that is linear in k, or one with a coefficient under 0.05 eV Å. The fit gives about 0.007, which is too small to be resolved here.", "The remaining notes are on the crystal's structure and ground state.", "Learned potentials relaxed some other structures of this formula and put them higher, and DFT didn't calculate them, so one may still be lower."]}, "run_times": {"this_property": ["r²SCAN+SOC single point with band energies (16 atoms, 36 k-points, with a search for the band edges over many further k-points): 65 s on 16 vCPUs (Intel Xeon)."]}}